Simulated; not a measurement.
{"series": "RhO(cod)* → RhO* + cod* (cod is 1,5-cyclooctadiene, C8H12), on the clean faces of conductors", "what_changes": "the face", "about": "These values are gathered from the members' own records, and the series may have further members that aren't given here. A pair of members is compared in the methods that have both. The methods disagree on it if two put it in opposite orders, each by more than any stated margin, and it's otherwise too close to tell if one is within that margin. Signs are counted likewise. A percentage is null where the mean size is within the margin. Agreement between methods doesn't show that they're right.", "quantities": [{"quantity": "the reaction's energy, in eV", "methods_and_checks": ["Plane-wave PAW DFT. rev-vdW-DF2 made the structures and vibrations, from starts that learned potentials proposed, and r²SCAN+rVV10, optB88-vdW and RPBE are single points on those structures. optB88-vdW is close kin to rev-vdW-DF2, so their agreement shows little, and RPBE has no dispersion, so it binds large fragments too weakly. A star marks what is adsorbed. Each fragment is alone in its cell on a clean face, where a film that grows is crowded and rough. Energies are electronic, with no zero-point energy unless they say so. Against 9 binding energies of H, O and small molecules on Ru, Rh and Ir, derived from measurements, the mean absolute error was 0.33 eV (29% of the mean size) in rev-vdW-DF2, 0.49 (43%) in r²SCAN+rVV10, 0.33 (29%) in optB88-vdW and 0.29 (25%) in RPBE. In rev-vdW-DF2, all of them were too strong. RPBE's error is mostly that of NH₃ and two alkanes, which it binds too weakly or not at all. In rev-vdW-DF2, 7 differences between them of over 0.2 eV (0.61 on average) were 25% off, and 100% had the right sign. So rev-vdW-DF2 missed our pass mark (0.2 eV and 25%, with differences under 50% off and 85% right in sign). Trends between faces are barely tested. No measured case had a halogen, a precursor or a large ligand, or was on Mo or a compound. In all 26 whole reactions that were checked against tabulated enthalpies (of metal halides, carbonyls and RuO₄), all four methods put the way from the gaseous precursor to the film too far uphill, by a mean 1.6 to 1.9 eV a molecule (47% to 57% of the mean size). Their spread doesn't show this error, and how it's shared among the steps is unknown."], "members": [{"member": "Rh(100)", "rev-vdW-DF2": 0.45, "r²SCAN+rVV10": 0.34, "optB88-vdW": 0.49, "RPBE": 1.01}, {"member": "Rh(111)", "rev-vdW-DF2": 1.09, "r²SCAN+rVV10": 0.95, "optB88-vdW": 1.18, "RPBE": 1.76}, {"member": "Rh(211)", "rev-vdW-DF2": -0.38, "r²SCAN+rVV10": -0.44, "optB88-vdW": -0.34, "RPBE": -0.4}], "agreement": {"margin": 0.05, "all methods but RPBE": {"on_each_member's_sign": {"agree": 3, "disagree": 0}, "on_each_pair's_order": {"agree": 3, "disagree": 0}}, "all methods": {"on_each_member's_sign": {"agree": 3, "disagree": 0}, "on_each_pair's_order": {"agree": 3, "disagree": 0}}, "r²SCAN+rVV10 against rev-vdW-DF2": {"on_each_member's_sign": {"agree": 3, "disagree": 0}, "on_each_pair's_order": {"agree": 3, "disagree": 0}, "mean_difference": -0.103, "mean_absolute_difference_as_percent_of_the_mean_size": 16.1, "mean_absolute_difference_in_changes_between_members_as_percent_of_their_mean_size": 5.4}, "optB88-vdW against rev-vdW-DF2": {"on_each_member's_sign": {"agree": 3, "disagree": 0}, "on_each_pair's_order": {"agree": 3, "disagree": 0}, "mean_difference": 0.0567, "mean_absolute_difference_as_percent_of_the_mean_size": 8.9, "mean_absolute_difference_in_changes_between_members_as_percent_of_their_mean_size": 3.4}, "RPBE against rev-vdW-DF2": {"on_each_member's_sign": {"agree": 3, "disagree": 0}, "on_each_pair's_order": {"agree": 3, "disagree": 0}, "mean_difference": 0.403, "mean_absolute_difference_as_percent_of_the_mean_size": 65.1, "mean_absolute_difference_in_changes_between_members_as_percent_of_their_mean_size": 46.9}}}, {"quantity": "the barrier, as the rise from the reactants to the highest of them, the top and the products, in eV", "methods_and_checks": ["Plane-wave PAW DFT. rev-vdW-DF2 made the structures and vibrations, from starts that learned potentials proposed, and r²SCAN+rVV10, optB88-vdW and RPBE are single points on those structures. optB88-vdW is close kin to rev-vdW-DF2, so their agreement shows little, and RPBE has no dispersion, so it binds large fragments too weakly. A star marks what is adsorbed. Each fragment is alone in its cell on a clean face, where a film that grows is crowded and rough. Energies are electronic, with no zero-point energy unless they say so. Against 15 barriers of small molecules on Ru, Rh, Ir and NiAl, derived from measurements (three are those of functionals that match molecular beams, one of them RPBE), the mean absolute error was 0.41 eV (46% of the mean size) in rev-vdW-DF2, 0.50 (55%) in r²SCAN+rVV10, 0.35 (39%) in optB88-vdW and 0.16 (18%) in RPBE. On average rev-vdW-DF2 put the 7 from the gas 0.56 eV (77%) too low, the 5 splittings on the surface 0.29 eV (31%) too low and the 3 recombinations 0.28 eV (22%) too high. In rev-vdW-DF2, 29 differences between them of over 0.2 eV (0.87 on average) were 58% off, and 86% had the right sign. So rev-vdW-DF2 missed our pass mark (0.2 eV and 25%, with differences under 50% off and 85% right in sign). RPBE met it. Trends between faces are barely tested. No measured case had a halogen, a precursor or a large ligand, or was on Mo or a silicide. In all 26 whole reactions that were checked against tabulated enthalpies (of metal halides, carbonyls and RuO₄), all four methods put the way from the gaseous precursor to the film too far uphill, by a mean 1.6 to 1.9 eV a molecule (47% to 57% of the mean size). Their spread doesn't show this error, and how it's shared among the steps is unknown."], "members": [{"member": "Rh(111)", "rev-vdW-DF2": 1.84, "r²SCAN+rVV10": 1.83, "optB88-vdW": 1.78, "RPBE": 2.21}, {"member": "Rh(211)", "rev-vdW-DF2": 0.64, "r²SCAN+rVV10": 0.62, "optB88-vdW": 0.61, "RPBE": 0.62}], "agreement": {"margin": 0.05, "all methods but RPBE": {"on_each_member's_sign": {"agree": 2, "disagree": 0}, "on_each_pair's_order": {"agree": 1, "disagree": 0}}, "all methods": {"on_each_member's_sign": {"agree": 2, "disagree": 0}, "on_each_pair's_order": {"agree": 1, "disagree": 0}}, "r²SCAN+rVV10 against rev-vdW-DF2": {"on_each_member's_sign": {"agree": 2, "disagree": 0}, "on_each_pair's_order": {"agree": 1, "disagree": 0}, "mean_difference": -0.015, "mean_absolute_difference_as_percent_of_the_mean_size": 1.2, "mean_absolute_difference_in_changes_between_members_as_percent_of_their_mean_size": 0.8}, "optB88-vdW against rev-vdW-DF2": {"on_each_member's_sign": {"agree": 2, "disagree": 0}, "on_each_pair's_order": {"agree": 1, "disagree": 0}, "mean_difference": -0.045, "mean_absolute_difference_as_percent_of_the_mean_size": 3.6, "mean_absolute_difference_in_changes_between_members_as_percent_of_their_mean_size": 2.5}, "RPBE against rev-vdW-DF2": {"on_each_member's_sign": {"agree": 2, "disagree": 0}, "on_each_pair's_order": {"agree": 1, "disagree": 0}, "mean_difference": 0.175, "mean_absolute_difference_as_percent_of_the_mean_size": 15.7, "mean_absolute_difference_in_changes_between_members_as_percent_of_their_mean_size": 32.5}}}]}